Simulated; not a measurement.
{"formula": "CdTe", "space_group": "F-43m", "property": "the elastic constants, and the bulk, shear and Young's moduli, in a hybrid", "method": {"name": "small strains in a hybrid, starting from the crystal as relaxed in r²SCAN0", "program": "dft", "run_in": "r²SCAN0", "as_run": ["The DFT code strained the relaxed crystal in r²SCAN0. Its stresses are corrected for a coarse k-mesh by runs of r²SCAN."], "in_general": "The crystal is strained slightly along each independent direction, in the hybrid that relaxed it and its own magnetic order. Each cell's atoms are relaxed on a coarse k-mesh, and r²SCAN's change of stress on a fine one corrects for that, except in a magnetic or correlated insulator, or where a strain nearly closes r²SCAN's gap. The moduli are Hill's means at 0 K. The DFT code relaxes the crystal and each strained cell's atoms, and gives the stresses. Our own scripts combine them and fit the constants."}, "notes": ["The DFT code strained the relaxed crystal in r²SCAN0. Its stresses are corrected for a coarse k-mesh by runs of r²SCAN."], "values": {"bulk_modulus_in_GPa": 42, "shear_modulus_in_GPa": 16, "Young's_modulus_in_GPa": 42}, "structure": {"cell": {"a": 6.538}, "sites": [["Cd", "4a", 0, 0, 0], ["Te", "4c", 0.25, 0.25, 0.25]], "relaxed_in": "r²SCAN0", "starting_structure": "a measured one from the Crystallography Open Database"}, "notes_on_the_results": {"notes": ["Elastic constants in GPa (atoms relaxed under strains of about 1%): C₁₁ = 54.6, C₁₂ = 36.0, C₄₄ = 22.0.", "A polycrystal, by Hill's mean: bulk modulus 42.2 GPa, shear modulus 15.6 GPa, Young's modulus 41.6 GPa, Poisson's ratio 0.34.", "Held at the hybrid's lattice and not its own, and with its atoms relaxed, r²SCAN gives a bulk modulus of 42.0 GPa and a shear modulus of 14.0 GPa."]}, "run_times": {"this_calculation": ["r²SCAN relaxation in a fixed cell for the elastic constants, 3 runs (2 atoms, 7×7×7 k-mesh): from 5 s (1 step) to 26 s (3 steps) on 4 vCPUs (AMD EPYC), summing to 45 s.", "r²SCAN0 relaxation in a fixed cell for the elastic constants, 2 runs (2 atoms, 4×4×4 k-mesh, 2 steps): 26 to 55 s each on 16 vCPUs.", "r²SCAN single point for the elastic constants, 4 runs (2 atoms): from 2 s (4×4×4 k-mesh) to 7 s (7×7×7 k-mesh) on 4 vCPUs (AMD EPYC), summing to 14 s.", "Together these used 26 vCPU-minutes."]}}